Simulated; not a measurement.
{"material": "amorphous Si₆₀Al₁₈Zr₁₃Mg₉ oxide", "family": "silicate glasses and oxynitrides", "design": {"base": "Si", "second": "Al", "second_percent": 18, "third": "Zr", "third_percent": 13, "fourth": "Mg", "fourth_percent": 9, "nitrogen": 0}, "nominal_atomic_percent": {"Al": 6.38, "Mg": 3.19, "O": 64.54, "Si": 21.28, "Zr": 4.61}, "method": "One cell of this glass, which learned potentials quenched from the melt and DFT then relaxed. One cell's values scatter about the glass's. Springs kept the hot anions from pairing. So fast a quench leaves more disorder than a real glass has, and the composition may really crystallise or unmix. VASP then calculated the cells in r²SCAN+rVV10 at one k-point, without spin. A cell counts as relaxed if no force is over 0.15 eV/Å. A learned potential proposes how the ions follow a strain or a field, and directions in which it slides are pinned. That can leave one cell's modulus a fifth too high. The moduli are Voigt's averages, an upper bound. Neighbours are counted within 1.32 times the cation's usual distance to its three nearest anions, and their means are over the cations. The mean bond length averages each kind of bond's median. The formation energy is from the elements' crystals and molecules, whose runs had their own cutoff and k-meshes, with no correction. The electrons' responses are plain r²SCAN's. The spectrum is of independent electrons on a finer mesh, with the empty bands raised by HSE06's shift. Tauc's line is fitted where α is 30,000 to 200,000 per cm, and no gap is given where it ends well below the cells' lowest transitions. The index is at 633 nm, from ε∞ in a finite field, with that spectrum's dispersion.", "check_against_measurements": {"summary": "Against measurements on dense films and bulk glasses of oxides and oxynitrides, this method's mean error, and its root-mean-square error in a change, were: density 1% low and 5% (45 cases); Young's modulus 18% low and 21% (29 cases); index 1% high and 3% (34 cases); dielectric constant κ 3% low and 37% (76 cases); Tauc gap 13% low and 23% (31 cases, and 1 with no value). Over amorphous materials of all sorts, they were 1% high and 2% for 50 bond lengths, and 1% high and 13% for 53 coordination numbers. No formation energy or thermal conductivity was compared.", "properties": {"density": {"bar": "met", "least_change_taken_as_resolved": "12%"}, "Young's modulus": {"bar": "missed, with an error in a change of 21% (23% among films), against a bar of 11% and 64% for predicting no change", "least_change_taken_as_resolved": "26%"}, "refractive index": {"bar": "missed, with an error in a change of 4.1% among films, against a bar of 3.5% and 19% for predicting no change", "least_change_taken_as_resolved": "7%"}, "dielectric constant κ": {"bar": "missed, with an error in a change of 37% (45% among films), against a bar of 15% and 90% for predicting no change", "least_change_taken_as_resolved": "45%"}, "Tauc gap": {"bar": "missed, with an error in a change of 23%, against a bar of 9% and 39% for predicting no change", "least_change_taken_as_resolved": "26%"}, "mean bond length": {"bar": "missed, with an error in a change of 2.7% among films, against a bar of 2% and 22% for predicting no change", "least_change_taken_as_resolved": "4%"}, "mean coordination number": {"bar": "missed, with an error in a change of 13% (15% among films), against a bar of 10% and 69% for predicting no change", "least_change_taken_as_resolved": "17%"}}}, "atoms_in_the_cell": {"Al": 6, "Mg": 3, "O": 62, "Si": 21, "Zr": 4}, "density_g_per_cm3": 2.736, "youngs_modulus_gpa": 78.907, "mean_coordination": 4.235, "mean_bond_length_angstrom": 1.74, "formation_energy_ev_per_atom": -3.056, "static_dielectric_constant": 5.632, "refractive_index": 1.583, "tauc_gap_ev": 5.842, "bulk_modulus_gpa": 54.83, "shear_modulus_gpa": 31.309, "electronic_dielectric_constant": 2.468, "hse06_gap_between_levels_at_gamma_ev": 5.195, "failures": [], "structure_from_the_learned_potential": {"cubic_cell_side_angstrom": 11.017, "positions_angstrom": {"Al": [[4.314, 9.788, 2.783], [7.459, 9.425, 8.058], [6.32, 2.965, 0.651], [1.888, 7.099, 8.088], [9.574, 10.686, 6.35], [1.73, 1.211, 9.828]], "Mg": [[10.691, 9.529, 3.991], [10.665, 9.598, 8.865], [6.559, 0.918, 7.097]], "O": [[2.368, 0.228, 5.531], [7.963, 8.683, 1.294], [7.823, 7.095, 4.815], [9.832, 2.989, 5.796], [4.093, 9.847, 6.919], [9.968, 2.214, 0.722], [2.782, 4.842, 0.092], [0.96, 5.127, 2.474], [5.217, 1.454, 0.569], [8.784, 10.894, 0.144], [10.24, 9.765, 2.185], [2.864, 8.427, 8.612], [8.588, 4.548, 0.752], [10.084, 7.016, 6.225], [3.104, 8.603, 2.743], [4.319, 3.849, 9.205], [4.915, 10.234, 4.453], [9.157, 1.751, 9.258], [3.525, 5.715, 2.381], [0.891, 1.863, 6.758], [9.787, 3.691, 2.935], [2.668, 0.85, 0.193], [7.603, 2.894, 7.469], [5.864, 7.271, 0.502], [5.339, 7.854, 5.528], [4.915, 4.948, 6.874], [10.085, 8.726, 10.728], [7.561, 2.502, 1.8], [5.137, 1.74, 6.105], [5.305, 4.298, 1.006], [5.564, 9.721, 1.439], [6.932, 2.903, 10.039], [2.796, 5.554, 8.604], [0.847, 2.797, 4.14], [1.809, 2.915, 9.448], [2.351, 0.185, 8.31], [6.074, 7.896, 3.077], [0.153, 0.415, 10.035], [4.326, 10.334, 9.647], [0.666, 7.659, 4.091], [0.331, 10.25, 7.08], [6.813, 0.175, 8.852], [7.85, 6.461, 10.06], [4.005, 3.069, 4.222], [9.052, 10.132, 7.982], [8.276, 0.93, 6.087], [10.37, 6.02, 10.693], [3.787, 0.509, 2.597], [7.299, 3.197, 4.951], [0.14, 5.151, 4.874], [6.545, 9.996, 6.586], [1.619, 6.797, 6.431], [9.237, 9.252, 5.339], [9.011, 4.342, 9.158], [5.365, 6.408, 9.063], [7.868, 7.862, 7.332], [6.648, 8.767, 9.573], [0.492, 7.654, 9.035], [5.76, 5.547, 4.253], [3.252, 2.942, 1.705], [1.262, 7.526, 0.661], [10.601, 0.507, 4.973]], "Si": [[8.71, 7.809, 5.979], [8.992, 3.215, 1.621], [2.772, 4.155, 9.673], [0.104, 7.429, 10.601], [3.674, 1.467, 1.255], [8.141, 2.986, 9.013], [4.52, 5.237, 8.361], [0.051, 2.037, 5.33], [3.46, 9.858, 8.392], [8.944, 5.345, 10.42], [3.759, 4.486, 1.389], [8.313, 2.546, 5.983], [6.256, 7.028, 4.447], [0.401, 6.659, 5.388], [9.773, 1.09, 10.586], [1.458, 0.346, 6.841], [6.426, 8.317, 1.587], [9.318, 9.525, 0.956], [5.244, 9.422, 5.856], [0.207, 4.228, 3.539], [6.431, 7.188, 9.998]], "Zr": [[5.452, 3.882, 5.262], [3.896, 1.19, 4.707], [5.997, 10.775, 10.494], [1.969, 6.979, 2.443]]}}, "structure_relaxed_by_dft": {"cubic_cell_side_angstrom": 10.981, "positions_angstrom": {"Al": [[4.309, 9.753, 2.771], [7.432, 9.393, 8.043], [6.281, 2.963, 0.646], [1.91, 7.098, 8.071], [9.548, 10.639, 6.339], [1.703, 1.201, 9.792]], "Mg": [[10.66, 9.512, 3.977], [10.634, 9.571, 8.839], [6.534, 0.898, 7.046]], "O": [[2.37, 0.187, 5.499], [7.929, 8.64, 1.298], [7.776, 7.076, 4.81], [9.827, 2.986, 5.782], [4.122, 9.859, 6.927], [9.939, 2.196, 0.712], [2.775, 4.87, 0.104], [0.917, 5.113, 2.415], [5.174, 1.47, 0.567], [8.709, 10.863, 0.129], [10.188, 9.779, 2.176], [2.932, 8.384, 8.603], [8.594, 4.534, 0.759], [10.033, 6.922, 6.21], [3.089, 8.577, 2.747], [4.295, 3.824, 9.192], [4.905, 10.205, 4.433], [9.113, 1.752, 9.203], [3.488, 5.687, 2.436], [0.923, 1.847, 6.735], [9.755, 3.639, 2.954], [2.617, 0.819, 0.2], [7.565, 2.908, 7.418], [5.811, 7.238, 0.505], [5.276, 7.814, 5.519], [4.869, 4.914, 6.836], [10.033, 8.704, 10.694], [7.529, 2.475, 1.777], [5.116, 1.739, 6.068], [5.276, 4.29, 1.032], [5.544, 9.702, 1.421], [6.897, 2.893, 10.001], [2.779, 5.537, 8.583], [0.88, 2.772, 4.117], [1.779, 2.911, 9.442], [2.347, 0.177, 8.296], [6.024, 7.899, 3.079], [0.129, 0.396, 9.988], [4.325, 10.342, 9.661], [0.631, 7.642, 4.081], [0.336, 10.2, 7.06], [6.788, 0.161, 8.797], [7.83, 6.454, 10.068], [4.027, 3.049, 4.136], [9.026, 10.094, 7.966], [8.272, 0.93, 6.075], [10.368, 6.009, 10.626], [3.761, 0.497, 2.577], [7.297, 3.174, 4.885], [0.229, 5.118, 4.857], [6.564, 9.942, 6.529], [1.632, 6.819, 6.412], [9.232, 9.196, 5.341], [8.976, 4.344, 9.116], [5.365, 6.368, 9.021], [7.844, 7.818, 7.339], [6.617, 8.744, 9.553], [0.522, 7.681, 9.006], [5.741, 5.516, 4.214], [3.191, 2.933, 1.679], [1.267, 7.549, 0.665], [10.577, 0.494, 4.959]], "Si": [[8.679, 7.761, 5.98], [8.964, 3.191, 1.625], [2.748, 4.152, 9.662], [0.115, 7.43, 10.565], [3.632, 1.459, 1.242], [8.1, 2.991, 8.963], [4.501, 5.204, 8.331], [0.073, 2.024, 5.311], [3.484, 9.84, 8.402], [8.934, 5.337, 10.389], [3.727, 4.479, 1.413], [8.3, 2.545, 5.944], [6.211, 7.004, 4.436], [0.409, 6.635, 5.383], [9.72, 1.086, 10.533], [1.474, 0.32, 6.815], [6.385, 8.287, 1.58], [9.264, 9.503, 0.951], [5.233, 9.392, 5.835], [0.224, 4.2, 3.512], [6.405, 7.167, 9.971]], "Zr": [[5.444, 3.852, 5.226], [3.878, 1.18, 4.662], [6.02, 10.782, 10.475], [1.946, 6.966, 2.452]]}}, "run_times": ["melt and quench on the learned potential PET-MAD-S 1.6 (with VASP's single points, to correct its pressure), 6 runs (96 to 101 atoms): 2,696 to 6,719 s each on 4 vCPUs (AMD EPYC, Intel Xeon).", "r²SCAN+rVV10 relaxation in VASP, 6 runs (96 to 101 atoms): 297 to 882 s each on 16 vCPUs (AMD EPYC, Intel Xeon).", "r²SCAN response to a field in VASP, 4 runs (96 to 99 atoms): 1,029 to 1,917 s each on 16 vCPUs (AMD EPYC).", "r²SCAN response to a field in VASP (again, by damped steps, as the Born charges had missed their sum rule) (99 atoms): 2,568 s on 16 vCPUs (AMD EPYC).", "r²SCAN+rVV10 force constants in VASP, 4 runs (96 to 99 atoms): 370 to 912 s each on 16 vCPUs (AMD EPYC, Intel Xeon).", "r²SCAN+rVV10 elastic constants in VASP, 6 runs (96 to 101 atoms): 657 to 1,467 s each on 16 vCPUs (AMD EPYC, Intel Xeon).", "HSE06 levels in VASP, 4 runs (96 to 99 atoms): 139 to 175 s each on 16 vCPUs (AMD EPYC).", "r²SCAN optical spectrum in VASP, 4 runs (96 to 99 atoms): 580 to 753 s each on 16 vCPUs (AMD EPYC)."]}